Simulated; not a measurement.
{"formula": "DyNi2B2", "space_group": "C2/c", "property": "surface energy and work function", "of": {"face": "(1 1 -1)", "termination": "Dy, with Ni at 0.16 Å beneath it as cut"}, "method": {"name": "r²SCAN on a slab", "program": "our DFT code", "known_error": "In our r²SCAN tests, work functions were 0.2 eV too low on average and up to 0.7 (37 faces of 16 crystals), and five elements' mean surface energies within 21% of measurement; compounds' are untested."}, "notes": ["The slab has no spin, so any moment that Ni would take up at the face is left out.", "The surface stress is rough: in our test on one face of a metal, it went from 0.8 to 1.9 N/m with the mesh and the thickness.", "The cut breaks 27.5 Dy–Ni (2.80 to 2.98 Å), 10.3 Dy–Dy (3.62 to 3.72 Å), 6.9 Dy–B (2.85 Å), 6.9 Ni–B (2.02 Å) and 3.4 Ni–Ni (2.44 Å) bonds per nm², for the two new faces together.", "The slab is bare and stoichiometric. A learned potential (PET-OMat) chose its cut and starting positions, from which r²SCAN relaxed it. A reconstruction may have been missed, and no other thickness was tried.", "The remaining notes are on the crystal's structure and ground state.", "Dy is calculated as trivalent, with its 4f electrons held in the core, so their moment and levels are left out. Its PAW file is pslibrary's, regenerated with an added f projector that was set by agreement with VASP."], "values": {"surface_energy_J_per_m2": 1.85, "work_function_eV": 2.76, "tensile_surface_stress_averaged_over_directions_N_per_m": 1.6, "outer_atoms_move_out_from_slab_middle_A": {"Dy": -0.13}}, "structure": {"cell": {"a": 8.361, "b": 5.254, "c": 6.798, "beta": 126.92}, "sites": [["Dy", "4e", 0, 0.1196, 0.25], ["Ni", "8f", 0.1253, 0.4054, 0.7002], ["B", "8f", 0.1707, 0.326, 0.0259]], "relaxed_in": "r²SCAN", "starting_structure": "a calculated one from the Materials Project", "slab": {"atoms": 30, "thickness_A": 12.3, "surface_cell": {"a": 4.94, "b": 6.04, "gamma": 102.6}}}, "ground_state": {"method": "r²SCAN", "program": "our DFT code", "energy_above_hull_meV_per_atom": 0, "magnetic_order_without_4f_moments": "none"}, "run_times": {"this_property": ["The learned potential PET-OMat, first guess at the structure, which DFT may not use (10 atoms): 10 s on 4 vCPUs (Intel Xeon).", "The learned potential PET-OMat, screening and relaxations of candidate slabs, 3 runs (at most 112 atoms): from 33 s (1 face) to 2.4 min (15 faces) on 16 vCPUs (Intel Xeon), summing to 3.6 min.", "Our DFT code, r²SCAN relaxation in a fixed cell, 3 runs (cell with vacuum): from 1.8 min (30 atoms, 48 k-points, 5 steps) to 3.7 min (60 atoms, 30 k-points, 8 steps) on 16 vCPUs (Intel Xeon), summing to 8.0 min.", "Our DFT code, r²SCAN single point, 6 runs: from 29 s (10 atoms, 1,584 k-points) to 2.6 min (70 atoms, 44 k-points, cell with vacuum) on 16 vCPUs (Intel Xeon), summing to 11 min.", "Together these used 6.0 vCPU-hours.", "These runs were for 3 cuts of its faces together."]}}